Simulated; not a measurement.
{"formula": "CsSbClF3", "space_group": "I-42m", "property": "piezoelectric response", "method": {"name": "r²SCAN, from the Berry phases and stresses of strained cells, the Born charges and the vibrations at Γ, at 0 K", "program": "dft", "known_error": "In our tests of r²SCAN on three crystals like wurtzite, d₃₃ was 2 to 20% from the measured one, and a soft crystal's coefficients, or those whose electrons' and atoms' parts largely cancel, can be much further off."}, "notes": ["The coefficients are the independent ones of one domain, in Voigt's notation, with x along a and y in the plane of a and b. e is for a held strain, and d for a free crystal. Both change sign in the inverted crystal.", "The values leave out spin–orbit coupling.", "The remaining notes are on the crystal's structure and ground state.", "The gap of a halide in r²SCAN is typically 25 to 35% too narrow, by our tests.", "With spin–orbit coupling a gap in r²SCAN is usually too narrow, so it needn't be nearer the real one than the gap without."], "caution": "Some of these results are doubtful; see the notes after them.", "structure": {"cell": {"a": 9.898, "c": 11.705}, "sites": [["Cs", "4d", 0, 0.5, 0.25], ["Cs", "4e", 0, 0, 0.1964], ["Sb", "8i", 0.2105, 0.2105, 0.459], ["Cl", "8f", 0.2912, 0, 0], ["F", "8i", 0.2209, 0.2209, 0.8148], ["F", "16j", 0.0316, 0.2243, 0.3829]], "relaxed_in": "r²SCAN", "starting_structure": "a measured one from the Crystallography Open Database"}, "values": {"largest_longitudinal_e_C_per_m2": 0.33, "largest_longitudinal_d_pC_per_N": null, "largest_shear_d_pC_per_N": null, "size_of_hydrostatic_d_pC_per_N": 0.0, "largest_longitudinal_g_mV_m_per_N": null, "largest_thickness_coupling_k2_percent": null, "largest_shear_thickness_coupling_k2_percent": null, "largest_clamped_film_e31f_C_per_m2": null, "largest_harvesting_figure_GPa": null, "e_C_per_m2": {"e14": 0.42, "e36": 0.01}, "d_pC_per_N": null, "elastic_constants_GPa": {"C11": 32.2, "C12": 5.3, "C13": 11.1, "C33": 21.6, "C44": 7.3, "C66": 6.3}}, "ground_state": {"method": "r²SCAN", "program": "dft", "energy_above_hull_meV_per_atom": 0, "magnetic_order": "none"}, "notes_on_the_results": {"notes": ["Strain coefficients, for a free crystal, as calculated but too unsure to count: d₁₄ = 57.4 and d₃₆ = 2.0 pC/N.", "The longitudinal e is largest in size along (x, y, z) = (0.58, 0.58, 0.58), at +0.33 C/m². Of that, +0.01 comes from the electrons with the atoms held, and +0.32 from the atoms' shifts.", "The coupling k² of a plate's longitudinal thickness vibration is too unsure to count as a result, since a strain or a vibration is so soft that a small error in its stiffness would change it by more than a quarter. A shear thickness vibration's k² is too unsure to count as a result, since a small error in the forces would change it by more than a quarter.", "A clamped film's transverse coefficient e₃₁,f is too unsure to count as a result, since a small error in the forces would change it by more than a quarter.", "The strain coefficients d are too unsure to count one by one, since together they would change by more than a quarter with C₁₁, C₂₂, … C₆₆ each 1 GPa stiffer and the vibrations stiffer by their likely error. Most of that change comes from the vibrations, the lowest of which is at 22 cm⁻¹. So stiffened, the largest longitudinal d would be 14.1 pC/N, a plate's largest voltage coefficient g would be 134 mV m/N and the largest shear coefficient would be 36.0 pC/N. The crystal isn't polar, so an equal pressure on all sides gives no polarisation.", "Those oversensitive figures came out as follows: the longitudinal k² 3.6%, the shear k² 13.3%, e₃₁,f 0.48 C/m², e₃₁,f²/ε 1.7 GPa, the largest longitudinal d 22.5 pC/N, a plate's largest g 184.9 mV m/N and the largest shear coefficient 57.4 pC/N.", "The lowest vibration at Γ, at 22 cm⁻¹, is too near zero to tell whether the crystal would distort."]}, "run_times": {"this_property": ["r²SCAN DFPT Γ-point phonons, permittivity and Born charges with their ground state (24 atoms, 16 k-points, further k-points of its own for the field's response): 2.0 min on 16 vCPUs (Intel Xeon).", "r²SCAN single point with Berry-phase polarisation, 5 runs (24 atoms, 3×3×3 k-mesh): 36 to 60 s each on 4 vCPUs (Intel Xeon), summing to 4.0 min.", "Together these used 49 vCPU-minutes."]}}